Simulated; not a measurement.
{"formula": "BiAl(PO4)2", "space_group": "C2/m", "property": "effective masses", "method": {"name": "r²SCAN without spin–orbit coupling or phonons, as the bare bands' conductivity masses, averaged over each edge's carriers at 300 K", "program": "The DFT code and BoltzTraP2 26.3.1", "known_error": "Without spin–orbit coupling, masses in compounds of Tl, Pb, Bi, Po or At can be far off, and in our tests on two lead chalcogenides were about four times the measured ones or more."}, "notes": ["A carrier's mass is the harmonic mean over directions.", "The distance to the next band is the least at one k-point, among the states within 0.1 eV of the edge.", "Spin–orbit coupling on its heavy atoms can change the masses markedly.", "Coordinates of k are in the reciprocal axes of the conventional cell.", "The remaining notes are on the crystal's structure and ground state.", "With spin–orbit coupling a gap in r²SCAN is usually too narrow, so it needn't be nearer the real one than the gap without."], "caution": "Some of these results are doubtful; see the notes after them.", "structure": {"cell": {"a": 7.886, "b": 5.163, "c": 6.901, "beta": 92.34}, "sites": [["Bi", "2a", 0, 0, 0], ["Al", "2c", 0, 0, 0.5], ["P", "4i", 0.3592, 0, 0.7198], ["O", "4i", 0.2253, 0, 0.5594], ["O", "4i", 0.2951, 0, 0.9269], ["O", "8j", 0.0282, 0.2534, 0.2973]], "relaxed_in": "r²SCAN", "starting_structure": "a calculated one from the Alexandria database"}, "values": {"electron_mass_mₑ": 1.6, "electron_masses_by_direction_mₑ": {"along c": 1.0, "along b": 1.5, "normal to the bc plane": 3.5}, "electron_density_of_states_mass_mₑ": 4.9, "effective_density_of_conduction_states_at_300_K_per_cm3": 2.7e+20, "conduction_bottom_at": "zone-boundary point k = (0.5, 0.5, 0)", "distance_to_the_next_conduction_band_eV": 0.99, "hole_mass_mₑ": 2.2, "hole_masses_by_direction_mₑ": {"along b": 1.2, "at 18° from [10−1]": 2.2, "at 22° from the normal to the ab plane": 11}, "hole_density_of_states_mass_mₑ": 5.3, "effective_density_of_valence_states_at_300_K_per_cm3": 3.1e+20, "valence_top_at": "near k = (0.05, 0, 0.26)", "distance_to_the_next_valence_band_eV": 0.01}, "ground_state": {"method": "r²SCAN", "program": "dft", "energy_above_hull_meV_per_atom": 24, "magnetic_order": "none"}, "notes_on_the_results": {"notes": ["HSE06 puts the valence top near k = (0, 0.45, 0.5), so the holes' masses may differ from these.", "With spin–orbit coupling the conduction bottom is at Γ, so the electrons' masses may differ from these.", "The remaining notes are on the crystal's structure and ground state.", "Without spin–orbit coupling, a wide gap in r²SCAN of an oxide of Bi is typically within about 10% of the measured edge of absorption."]}, "run_times": {"this_property": ["r²SCAN single point with band energies, 2 runs (12 atoms, 75 k-points): 8 s (bands at 2 k-points) and 12 s (bands at 105 k-points) on 4 vCPUs (AMD EPYC).", "r²SCAN single point with band energies, 4 runs (12 atoms, 75 k-points): from 8 s (bands at 305 k-points) to 13 s (bands at 320 k-points) on 16 vCPUs (AMD EPYC), summing to 44 s.", "BoltzTraP2, band interpolation and Boltzmann transport (12 atoms, 4 bands, 631 irreducible k-points): 11 s on 4 vCPUs (AMD EPYC).", "Together these used 14 vCPU-minutes."]}}